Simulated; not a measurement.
{"formula": "La5Ge3N9", "space_group": "Aea2", "property": "relaxed structure and formation energy", "method": {"name": "r²SCAN", "program": "dft", "known_error": "On compounds other than oxides and halides in our tests, it missed measured formation enthalpies by 0.06 eV per atom and volumes by 1.6% on average. Its competing phases and elements may have used any of our builds. Put on one zero, their energies agreed within 0.13 meV per atom in nine of ten, but about one magnetic run in fifty ended in another state."}, "notes": ["A learned potential took the relaxation's first steps, and DFT finished it. No distortion of lower symmetry was looked for, except any that an order of spins or orbitals brings, so the crystal may be unstable against one.", "The hull is built from a list of measured and predicted phases of these elements, in the same method. Most of those were relaxed by a learned potential and then loosely by DFT, which in a few left the potential's cell as it was.", "A label such as La1 counts that element's sites, in the structure's order.", "The formation energy is relative to double hcp La, diamond Ge and N₂ molecules.", "Our list of phases has no other structure of this formula, so none was compared.", "The gap in r²SCAN is typically 20 to 30% too narrow, by our tests."], "values": {"formation_energy_eV_per_atom": -1.076, "energy_above_hull_meV_per_atom": 0, "cohesive_energy_eV_per_atom": 5.45, "band_gap_eV": 2.42, "gap_is_direct": false, "least_direct_gap_eV": 2.55, "density_g_per_cm3": 6.59, "volume_Å3_per_atom": 15.4, "magnetic_order": "none", "dimensions_of_bonding": 3, "is_polar": true, "nearest_neighbours_Å": {"Ge–N": 1.82, "La–N": 2.36}, "neighbours": {"La1": "6 N (2 at 2.39, 2 at 2.53 and 2 at 2.82 Å) and 8 La at 3.49 to 3.70 Å", "La2": "6 N (2 at 2.40, 2 at 2.51 and 2 at 2.87 Å) and 8 La at 3.45 to 3.72 Å", "La3": "8 N at 2.36 to 3.01 Å, 5 Ge at 3.24 to 3.64 Å and 6 La at 3.59 to 3.75 Å [2 more N at 3.38 to 3.46 Å]", "La4": "9 N at 2.48 to 3.54 Å, 5 Ge at 3.36 to 3.49 Å and 6 La at 3.56 to 4.10 Å [1 more N at 4.12 Å]", "La5": "9 N at 2.54 to 3.45 Å, 5 Ge at 3.25 to 3.72 Å and 4 La at 3.59 to 3.91 Å [1 more Ge at 3.84 Å]", "La6": "7 N at 2.43 to 3.16 Å, 4 Ge at 3.11 to 3.40 Å and 7 La at 3.45 to 4.22 Å [1 more N at 3.76 Å]", "Ge1": "4 N (1 at 1.86, 2 at 1.87 and 1 at 1.90 Å) and 3 La (1 at 3.24, 1 at 3.25 and 1 at 3.37 Å) [GeN₄ tetrahedron, angles 103 to 115°]", "Ge2": "4 N at 1.82 to 1.85 Å and 6 La at 3.22 to 3.48 Å [GeN₄ tetrahedron, angles 103 to 118°]", "Ge3": "4 N (3 at 1.85 and 1 at 1.88 Å) and 4 La at 3.11 to 3.36 Å", "N1": "1 Ge at 1.90 Å and 5 La at 2.40 to 2.95 Å", "N2": "1 Ge at 1.87 Å and 5 La (2 at 2.39 to 2.55 and 3 at 2.94 to 3.01 Å)", "N3": "1 Ge at 1.86 Å and 5 La (1 at 2.50 and 4 at 2.82 to 3.17 Å)", "N4": "2 Ge at 1.85 and 1.87 Å (139° apart) and 2 La at 2.44 and 2.77 Å", "N5": "1 Ge at 1.85 Å and 4 La (3 at 2.49 to 2.55 and 1 at 2.99 Å)", "N6": "1 Ge at 1.85 Å and 4 La at 2.48 to 2.90 Å", "N7": "1 Ge at 1.82 Å and 4 La (2 at 2.36 to 2.54 and 2 at 2.85 to 3.04 Å)", "N8": "2 Ge at 1.84 and 1.85 Å (152° apart) and 4 La (2 at 2.43 to 2.56 and 2 at 3.11 to 3.23 Å)", "N9": "2 Ge at 1.83 and 1.88 Å (145° apart) and 3 La (1 at 2.49, 1 at 2.62 and 1 at 3.16 Å)"}, "shortest_distances_of_other_pairs_Å": {"Ge–Ge": 3.48}, "lowest_mixture_of_other_formulas": [{"formula": "La3Ge6N11", "space_group": "P4bm", "share_of_atoms": 0.588, "formation_energy_eV_per_atom": -0.705, "structure_is_by_analogy": true}, {"formula": "LaN", "space_group": "I4mm", "share_of_atoms": 0.412, "formation_energy_eV_per_atom": -1.531, "structure_is_from": "our own calculations"}], "energy_above_that_mixture_meV_per_atom": -31}, "structure": {"cell": {"a": 16.454, "b": 11.774, "c": 10.812}, "sites": [["La", "4a", 0, 0, 0], ["La", "4a", 0, 0, 0.4128], ["La", "8b", 0.1111, 0.0003, 0.7046], ["La", "8b", 0.1258, 0.2384, 0.9346], ["La", "8b", 0.1298, 0.2431, 0.5056], ["La", "8b", 0.1613, 0.0138, 0.2094], ["Ge", "8b", 0.0156, 0.2597, 0.2093], ["Ge", "8b", 0.2268, 0.2711, 0.2153], ["Ge", "8b", 0.2483, 0.4651, 0.9622], ["N", "8b", 0.001, 0.1394, 0.5749], ["N", "8b", 0.0034, 0.3515, 0.349], ["N", "8b", 0.0511, 0.368, 0.7036], ["N", "8b", 0.1235, 0.2137, 0.1892], ["N", "8b", 0.1495, 0.0371, 0.4376], ["N", "8b", 0.15, 0.0318, 0.9639], ["N", "8b", 0.1998, 0.157, 0.693], ["N", "8b", 0.2344, 0.3965, 0.1146], ["N", "8b", 0.2451, 0.331, 0.3689]], "relaxed_in": "r²SCAN", "before_relaxation": {"source": "a guess, made by putting other elements into another crystal's structure, and relaxing or resizing it with learned potentials", "space_group": "Aea2", "cell": {"a": 16.435, "b": 11.783, "c": 10.752}, "sites": [["La", "4a", 0, 0, 0], ["La", "4a", 0, 0, 0.4086], ["La", "8b", 0.1115, 0.0011, 0.7023], ["La", "8b", 0.1248, 0.2389, 0.9341], ["La", "8b", 0.1291, 0.242, 0.5014], ["La", "8b", 0.1612, 0.0151, 0.2062], ["Ge", "8b", 0.0161, 0.2597, 0.2067], ["Ge", "8b", 0.2277, 0.2717, 0.2133], ["Ge", "8b", 0.2485, 0.4654, 0.9594], ["N", "8b", 0.0003, 0.1389, 0.5726], ["N", "8b", 0.0048, 0.35, 0.3483], ["N", "8b", 0.0507, 0.368, 0.6987], ["N", "8b", 0.1243, 0.2139, 0.1858], ["N", "8b", 0.149, 0.0359, 0.4348], ["N", "8b", 0.1505, 0.0339, 0.9601], ["N", "8b", 0.1987, 0.1587, 0.6896], ["N", "8b", 0.2339, 0.3991, 0.1148], ["N", "8b", 0.2445, 0.3288, 0.3695]]}}, "notes_on_the_results": {"notes": ["Through its 6 to 9 N, each La shares faces with 2 to 6 La and 0 to 1 Ge, edges with 2 to 6 La and 0 to 4 Ge, and corners with 2 to 9 La and 1 to 6 Ge. Through its 4 N, Ge1 shares edges with 6 La, and corners with 6 La and 1 Ge (Ge–N–Ge 139°). Through its 4 N, Ge2 shares edges with 6 La, and corners with 2 La and 3 Ge (Ge–N–Ge 139 to 152°). Through its 4 N, Ge3 shares faces with 2 La, edges with 3 La, and corners with 5 La and 2 Ge (Ge–N–Ge 145 to 152°).", "The LaN in the mixture lies 12 meV per atom below a measured form, which is in space group Fm-3m (COD 1537959).", "The relaxed crystal is itself among the listed phases, one built by analogy with a form of La₅Si₃N₉.", "No moments survive from a start with parallel spins.", "The band gap is indirect, from Γ to a point near k = (0, 0, 0.69). The least direct gap lies at a point near k = (0, 0, 0.65). Here k is in the reciprocal axes of the conventional cell."]}, "run_times": {"relaxation_and_ground_state": ["The learned potential PET-MAD, first guess at the structure, which DFT may not use (68 atoms): 16 s on 4 vCPUs (Intel Xeon).", "r²SCAN single point, 2 runs (68 atoms): 85 s (16 k-points, spin-polarised) and 92 s (48 k-points) on 16 vCPUs (Intel Xeon).", "r²SCAN relaxation (68 atoms, 16 k-points, 7 steps): 1.8 min on 16 vCPUs (Intel Xeon).", "r²SCAN single point with band energies, 2 runs (68 atoms, 16 k-points): 40 s (bands at 12 k-points) and 61 s (bands at 24 k-points) on 16 vCPUs (AMD EPYC).", "Together these used 1.7 vCPU-hours."]}}